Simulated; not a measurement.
{"formula": "Sr2P2TeO9", "space_group": "P-1", "property": "electric field gradients and quadrupole couplings", "method": {"name": "r²SCAN", "program": "dft", "known_error": "In our tests on 74 crystals, 83 quadrupole couplings of various elements lay typically 10% from the measured ones, and within 25% four times in five, though small ones can be far off."}, "notes": ["The gradients are for atoms at rest. Vzz is the tensor's principal value of largest size. A coupling is the size of eQVzz/h, for the isotope's tabulated quadrupole moment Q (Stone, IAEA, INDC(NDS)-0833, 2021). A site's number counts its element's sites in the structure's order.", "Spin–orbit coupling is left out, which can move the gradients at and beside Te. In our tests it moved some heavy elements' by next to nothing, and Bi's in Bi₂Se₃ by over half.", "The remaining notes are on the crystal's structure and ground state.", "The gap in r²SCAN is typically 20 to 30% too narrow, by our tests."], "values": {"sites": {"Sr1": {"Vzz_1e21_V_per_m2": -3.49, "asymmetry": 0.49, "isotope": "87Sr", "quadrupole_coupling_size_MHz": 25.7, "highest_NQR_line_MHz": 4.2}, "Sr2": {"Vzz_1e21_V_per_m2": 4.76, "asymmetry": 0.56, "isotope": "87Sr", "quadrupole_coupling_size_MHz": 35.1, "highest_NQR_line_MHz": 5.7}, "P1": {"Vzz_1e21_V_per_m2": 4.1, "asymmetry": 0.27}, "P2": {"Vzz_1e21_V_per_m2": -3.67, "asymmetry": 0.6}, "Te": {"Vzz_1e21_V_per_m2": -51.3, "asymmetry": 0.11}, "O1": {"Vzz_1e21_V_per_m2": 7.79, "asymmetry": 0.31, "Vzz_axis": "towards a neighbouring P", "isotope": "17O", "quadrupole_coupling_size_MHz": 4.82, "highest_NQR_line_MHz": 1.42}, "O2": {"Vzz_1e21_V_per_m2": 7.93, "asymmetry": 0.07, "Vzz_axis": "towards a neighbouring P", "isotope": "17O", "quadrupole_coupling_size_MHz": 4.91, "highest_NQR_line_MHz": 1.47}, "O3": {"Vzz_1e21_V_per_m2": 7.28, "asymmetry": 0.13, "Vzz_axis": "towards a neighbouring P", "isotope": "17O", "quadrupole_coupling_size_MHz": 4.51, "highest_NQR_line_MHz": 1.35}, "O4": {"Vzz_1e21_V_per_m2": 7.66, "asymmetry": 0.09, "Vzz_axis": "towards a neighbouring P", "isotope": "17O", "quadrupole_coupling_size_MHz": 4.74, "highest_NQR_line_MHz": 1.42}, "O5": {"Vzz_1e21_V_per_m2": 10.1, "asymmetry": 0.46, "Vzz_axis": "at 23° to its shortest bond (to P)", "isotope": "17O", "quadrupole_coupling_size_MHz": 6.27, "highest_NQR_line_MHz": 1.81}, "O6": {"Vzz_1e21_V_per_m2": 7.67, "asymmetry": 0.26, "Vzz_axis": "towards a neighbouring P", "isotope": "17O", "quadrupole_coupling_size_MHz": 4.74, "highest_NQR_line_MHz": 1.4}, "O7": {"Vzz_1e21_V_per_m2": 11.3, "asymmetry": 0.7, "Vzz_axis": "at 22° to its shortest bond (to Te)", "isotope": "17O", "quadrupole_coupling_size_MHz": 7.01, "highest_NQR_line_MHz": 1.95}, "O8": {"Vzz_1e21_V_per_m2": 10.7, "asymmetry": 0.43, "Vzz_axis": "at 15° to its shortest bond (to P)", "isotope": "17O", "quadrupole_coupling_size_MHz": 6.63, "highest_NQR_line_MHz": 1.92}, "O9": {"Vzz_1e21_V_per_m2": 9.46, "asymmetry": 0.72, "Vzz_axis": "at 28° to its shortest bond (to P)", "isotope": "17O", "quadrupole_coupling_size_MHz": 5.86, "highest_NQR_line_MHz": 1.62}}}, "structure": {"cell": {"a": 6.703, "b": 7.269, "c": 8.617, "alpha": 77.71, "beta": 78.83, "gamma": 72.8}, "sites": [["Sr", "2i", 0.1, 0.3766, 0.2433], ["Sr", "2i", 0.3723, 0.8016, 0.4228], ["P", "2i", 0.1327, 0.1309, 0.6383], ["P", "2i", 0.3757, 0.518, 0.8161], ["Te", "2i", 0.344, 0.8959, 0.9576], ["O", "2i", 0.0554, 0.6906, 0.356], ["O", "2i", 0.0667, 0.9406, 0.6711], ["O", "2i", 0.1871, 0.54, 0.9447], ["O", "2i", 0.2816, 0.149, 0.4785], ["O", "2i", 0.2793, 0.1216, 0.7678], ["O", "2i", 0.3243, 0.5267, 0.6496], ["O", "2i", 0.3692, 0.0807, 0.1028], ["O", "2i", 0.4502, 0.6754, 0.15], ["O", "2i", 0.4842, 0.686, 0.8078]], "relaxed_in": "r²SCAN", "starting_structure": "a guess, made by putting other elements into another crystal's structure, and relaxing or resizing it with learned potentials"}, "ground_state": {"method": "r²SCAN", "program": "dft", "energy_above_hull_meV_per_atom": 0, "magnetic_order": "none"}, "notes_on_the_results": {"notes": ["By Löwdin's projections, O5's p orbital along the axis of Vzz holds 1.51 electrons, and the two across it 1.78 each on average; O7's p orbital along the axis of Vzz holds 1.46 electrons, and the two across it 1.76 each on average; O8's p orbital along the axis of Vzz holds 1.52 electrons, and the two across it 1.79 each on average. These counts move charge from anions to cations, so they compare only between sites with like neighbours, and to about 0.03 electron. In our tests such counts followed large changes of a gradient, but not always those of about 10%."]}, "run_times": {"this_property": ["r²SCAN single point with electric field gradients (28 atoms, 100 k-points): 14 s on 16 vCPUs (AMD EPYC).", "r²SCAN single point (28 atoms, 100 k-points): 28 s on 16 vCPUs (AMD EPYC).", "Together these used 11 vCPU-minutes."]}}